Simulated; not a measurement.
{"formula": "La6Ga2C", "space_group": "P2_1/c", "property": "Bader charges", "method": {"name": "r²SCAN, with Bader's analysis of the density", "program": "our DFT code", "known_error": "In our tests on over 100 crystals, our DFT code's and VASP's mean charges of an element differed by 0.01 e in the median, and by about 0.3 e at most, in perchlorates, where our DFT code's match a calculation with all the electrons."}, "notes": ["Sites are numbered by element in the order of the structure's list, and are given only where an element's atoms differ by 0.05 e or more.", "A Bader charge is not an oxidation state: in a salt it's usually smaller, and in an alloy it also counts how the atoms share the space.", "Our own script averages the atoms' charges, and gives any maximum of the density on a bond between two like atoms of a non-metal or metalloid to those atoms.", "Electrons between the atoms, as in an electride, count as an atom's unless the density has a maximum there."], "caution": "The crystal's structure or ground state is in some doubt; see the notes after the results.", "values": {"mean_charges_e": {"La": 0.94, "Ga": -1.83, "C": -1.99}, "charges_of_unlike_sites_e": {"La1": 0.97, "La2": 0.88, "La3": 0.97}, "mean_basin_volumes_Å3": {"La": 29.6, "Ga": 36.5, "C": 17.7}}, "structure": {"cell": {"a": 7.053, "b": 9.336, "c": 9.673, "beta": 122.58}, "sites": [["La", "4e", 0.179, 0.0432, 0.313], ["La", "4e", 0.1727, 0.7457, 0.0607], ["La", "4e", 0.3613, 0.1161, 0.0373], ["Ga", "4e", 0.3014, 0.1073, 0.6897], ["C", "2a", 0, 0, 0]], "relaxed_in": "r²SCAN", "starting_structure": "a calculated one from the Alexandria database"}, "ground_state": {"method": "r²SCAN", "program": "our DFT code", "energy_above_hull_meV_per_atom": 16, "magnetic_order": "none", "kind_of_order_is_decided_in_this_method": false}, "notes_on_the_results": {"notes": ["The remaining notes are on the crystal's structure and ground state.", "The crystal's relaxation moved far from the starting structure.", "A rougher run with a net moment of 2 μB held in the primitive cell lay 10.5 meV per atom lower, so a state with moments probably lies lower."]}, "run_times": {"this_property": ["Our DFT code, r²SCAN single point with Bader charges (18 atoms, 168 k-points): 33 s on 16 vCPUs (AMD EPYC)."]}}